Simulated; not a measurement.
{"series": "GaN with n Zn on cation sites and n Zr on cation sites, in a cell of 48 formula units, as a film at +2% strain", "what_changes": "the number n", "about": "These values are gathered from the members' own records, and the series may have further members that aren't given here. A pair of members is compared in the methods that have both. The methods disagree on it if two put it in opposite orders, each by more than any stated margin, and it's otherwise too close to tell if one is within that margin. Signs are counted likewise. A percentage is null where the mean size is within the margin. Agreement between methods doesn't show that they're right.", "quantities": [{"quantity": "the wurtzite phase's gap, in eV", "methods_and_checks": ["DFT, from structures that the learned potential PET-MAD proposed. Each semilocal functional has its own relaxations, and any other method is a single point on those of r²SCAN+rVV10. A film is a bulk cell, strained from its own composition's stress-free wurtzite phase. The gap counts a defect's level. The nearest checks against measurements follow. The HSE06 gap, against AlScN, AlBN, AlYN and ZnMgO films: 12% off on 13 values (mark 10%); the changes are 39% off; 7 of 8 go the right way. This missed our marks."], "members": [{"member": "n = 0 (Ga48N48)", "r²SCAN+rVV10": 2.12, "r²SCAN": 2.11, "PBEsol": 1.66, "LDA": 1.9, "HSE06": 3.0, "G₀W₀@r²SCAN": 3.29}, {"member": "n = 4 (Ga40Zn4Zr4N48)", "r²SCAN+rVV10": 1.87, "r²SCAN": 1.87, "PBEsol": 1.44, "LDA": 1.64, "HSE06": 2.74}, {"member": "n = 8 (Ga32Zn8Zr8N48)", "r²SCAN+rVV10": 1.69, "r²SCAN": 1.7, "PBEsol": 1.29, "LDA": 1.44, "HSE06": 2.54}], "agreement": {"margin": 0.03, "all methods": {"on_each_member's_sign": {"agree": 3, "disagree": 0}, "on_each_pair's_order": {"agree": 3, "disagree": 0}}, "r²SCAN against r²SCAN+rVV10": {"on_each_member's_sign": {"agree": 3, "disagree": 0}, "on_each_pair's_order": {"agree": 3, "disagree": 0}, "mean_difference": 0.0, "mean_absolute_difference_as_percent_of_the_mean_size": 0.4, "mean_absolute_difference_in_changes_between_members_as_percent_of_their_mean_size": 4.7}, "PBEsol against r²SCAN+rVV10": {"on_each_member's_sign": {"agree": 3, "disagree": 0}, "on_each_pair's_order": {"agree": 3, "disagree": 0}, "mean_difference": -0.43, "mean_absolute_difference_as_percent_of_the_mean_size": 22.7, "mean_absolute_difference_in_changes_between_members_as_percent_of_their_mean_size": 14.0}, "LDA against r²SCAN+rVV10": {"on_each_member's_sign": {"agree": 3, "disagree": 0}, "on_each_pair's_order": {"agree": 3, "disagree": 0}, "mean_difference": -0.233, "mean_absolute_difference_as_percent_of_the_mean_size": 12.3, "mean_absolute_difference_in_changes_between_members_as_percent_of_their_mean_size": 7.0}, "HSE06 against r²SCAN+rVV10": {"on_each_member's_sign": {"agree": 3, "disagree": 0}, "on_each_pair's_order": {"agree": 3, "disagree": 0}, "mean_difference": 0.867, "mean_absolute_difference_as_percent_of_the_mean_size": 45.8, "mean_absolute_difference_in_changes_between_members_as_percent_of_their_mean_size": 7.0}}}, {"quantity": "the barrier to uniform reversal by the layered hexagonal structure, in meV per formula unit", "methods_and_checks": ["DFT, from structures that the learned potential PET-MAD proposed. Each semilocal functional has its own relaxations, and any other method is a single point on those of r²SCAN+rVV10. A film is a bulk cell, strained from its own composition's stress-free wurtzite phase. A barrier is its top over the starting state, so it leaves out the larger climb from any lower structure on the way. Barriers have no measured values. The nearest checks against measurements follow, for r²SCAN+rVV10. The steepest slope of a uniform reversal's energy against its polarisation, in stress-free cells, against alloy films' coercive fields: 4.0 times as large on 9 values (mark 50%). This missed our marks. In clamped AlScN it's 6 times. Films switch by nuclei and moving walls. That slope's relative changes, against those of coercive fields: the changes are 39% off; 12 of 14 go the right way. This met our marks."], "members": [{"member": "n = 0 (Ga48N48)", "r²SCAN+rVV10": 486.6, "r²SCAN": 486.4, "PBEsol": 464.2, "LDA": 485.2, "HSE06": 491.6, "RPA@r²SCAN": 494.3}, {"member": "n = 4 (Ga40Zn4Zr4N48)", "r²SCAN+rVV10": 357.2, "r²SCAN": 359.0, "PBEsol": 337.9, "LDA": 353.3, "HSE06": 363.3}, {"member": "n = 8 (Ga32Zn8Zr8N48)", "r²SCAN+rVV10": 278.5, "r²SCAN": 281.8, "PBEsol": 260.6, "LDA": 271.8, "HSE06": 285.4}], "agreement": {"margin": 2.0, "all methods": {"on_each_member's_sign": {"agree": 3, "disagree": 0}, "on_each_pair's_order": {"agree": 3, "disagree": 0}}, "r²SCAN against r²SCAN+rVV10": {"on_each_member's_sign": {"agree": 3, "disagree": 0}, "on_each_pair's_order": {"agree": 3, "disagree": 0}, "mean_difference": 1.63, "mean_absolute_difference_as_percent_of_the_mean_size": 0.5, "mean_absolute_difference_in_changes_between_members_as_percent_of_their_mean_size": 1.7}, "PBEsol against r²SCAN+rVV10": {"on_each_member's_sign": {"agree": 3, "disagree": 0}, "on_each_pair's_order": {"agree": 3, "disagree": 0}, "mean_difference": -19.9, "mean_absolute_difference_as_percent_of_the_mean_size": 5.3, "mean_absolute_difference_in_changes_between_members_as_percent_of_their_mean_size": 2.2}, "LDA against r²SCAN+rVV10": {"on_each_member's_sign": {"agree": 3, "disagree": 0}, "on_each_pair's_order": {"agree": 3, "disagree": 0}, "mean_difference": -4.0, "mean_absolute_difference_as_percent_of_the_mean_size": 1.1, "mean_absolute_difference_in_changes_between_members_as_percent_of_their_mean_size": 2.5}, "HSE06 against r²SCAN+rVV10": {"on_each_member's_sign": {"agree": 3, "disagree": 0}, "on_each_pair's_order": {"agree": 3, "disagree": 0}, "mean_difference": 6.0, "mean_absolute_difference_as_percent_of_the_mean_size": 1.6, "mean_absolute_difference_in_changes_between_members_as_percent_of_their_mean_size": 0.9}}}, {"quantity": "the barrier on the lowest free path found, in meV per formula unit", "methods_and_checks": ["DFT, from structures that the learned potential PET-MAD proposed. Each semilocal functional has its own relaxations, and any other method is a single point on those of r²SCAN+rVV10. A film is a bulk cell, strained from its own composition's stress-free wurtzite phase. A barrier is its top over the starting state, so it leaves out the larger climb from any lower structure on the way. On a free path the rows of atoms needn't reverse in step, so its barrier depends on the cell's size. The main method is r²SCAN+rVV10. The other methods have only the saddle that is highest in the main one. Barriers have no measured values. The nearest checks against measurements follow, for r²SCAN+rVV10. The steepest slope of a uniform reversal's energy against its polarisation, in stress-free cells, against alloy films' coercive fields: 4.0 times as large on 9 values (mark 50%). This missed our marks. In clamped AlScN it's 6 times. Films switch by nuclei and moving walls. That slope's relative changes, against those of coercive fields: the changes are 39% off; 12 of 14 go the right way. This met our marks."], "members": [{"member": "n = 0 (Ga48N48)", "r²SCAN+rVV10": 114.9, "r²SCAN": 109.5, "PBEsol": 107.8, "LDA": 115.0, "HSE06": 108.0}, {"member": "n = 4 (Ga40Zn4Zr4N48)", "r²SCAN+rVV10": 94.3, "r²SCAN": 90.3, "PBEsol": 88.7, "LDA": 93.8, "HSE06": 89.5}, {"member": "n = 8 (Ga32Zn8Zr8N48)", "r²SCAN+rVV10": 82.1, "r²SCAN": 78.5, "PBEsol": 76.2, "LDA": 80.4, "HSE06": 77.1}], "agreement": {"margin": 2.0, "all methods": {"on_each_member's_sign": {"agree": 3, "disagree": 0}, "on_each_pair's_order": {"agree": 3, "disagree": 0}}, "r²SCAN against r²SCAN+rVV10": {"on_each_member's_sign": {"agree": 3, "disagree": 0}, "on_each_pair's_order": {"agree": 3, "disagree": 0}, "mean_difference": -4.33, "mean_absolute_difference_as_percent_of_the_mean_size": 4.5, "mean_absolute_difference_in_changes_between_members_as_percent_of_their_mean_size": 5.5}, "PBEsol against r²SCAN+rVV10": {"on_each_member's_sign": {"agree": 3, "disagree": 0}, "on_each_pair's_order": {"agree": 3, "disagree": 0}, "mean_difference": -6.2, "mean_absolute_difference_as_percent_of_the_mean_size": 6.4, "mean_absolute_difference_in_changes_between_members_as_percent_of_their_mean_size": 4.6}, "LDA against r²SCAN+rVV10": {"on_each_member's_sign": {"agree": 3, "disagree": 0}, "on_each_pair's_order": {"agree": 3, "disagree": 0}, "mean_difference": -0.7, "mean_absolute_difference_as_percent_of_the_mean_size": 0.8, "mean_absolute_difference_in_changes_between_members_as_percent_of_their_mean_size": 5.5}, "HSE06 against r²SCAN+rVV10": {"on_each_member's_sign": {"agree": 3, "disagree": 0}, "on_each_pair's_order": {"agree": 3, "disagree": 0}, "mean_difference": -5.57, "mean_absolute_difference_as_percent_of_the_mean_size": 5.7, "mean_absolute_difference_in_changes_between_members_as_percent_of_their_mean_size": 6.4}}}, {"quantity": "the polarisation that reverses by the layered hexagonal structure, in μC/cm²", "methods_and_checks": ["DFT, from structures that the learned potential PET-MAD proposed. Each semilocal functional has its own relaxations, and any other method is a single point on those of r²SCAN+rVV10. A film is a bulk cell, strained from its own composition's stress-free wurtzite phase. The nearest checks against measurements follow, for r²SCAN+rVV10. The polarisation, against the remanent one of AlScN, AlBN, AlYN, AlGdN, GaScN and ZnMgO films: 7% off on 15 values (mark 10%); the changes are 37% off; 6 of 6 go the right way. This met our marks."], "members": [{"member": "n = 0 (Ga48N48)", "r²SCAN+rVV10": 126.8, "r²SCAN": 126.2, "PBEsol": 126.3, "LDA": 128.9}, {"member": "n = 4 (Ga40Zn4Zr4N48)", "r²SCAN+rVV10": 118.3, "r²SCAN": 118.1, "PBEsol": 118.1, "LDA": 120.1}, {"member": "n = 8 (Ga32Zn8Zr8N48)", "r²SCAN+rVV10": 111.6, "r²SCAN": 111.8, "PBEsol": 111.5, "LDA": 112.9}], "agreement": {"margin": 0.3, "all methods": {"on_each_member's_sign": {"agree": 3, "disagree": 0}, "on_each_pair's_order": {"agree": 3, "disagree": 0}}, "r²SCAN against r²SCAN+rVV10": {"on_each_member's_sign": {"agree": 3, "disagree": 0}, "on_each_pair's_order": {"agree": 3, "disagree": 0}, "mean_difference": -0.2, "mean_absolute_difference_as_percent_of_the_mean_size": 0.3, "mean_absolute_difference_in_changes_between_members_as_percent_of_their_mean_size": 5.3}, "PBEsol against r²SCAN+rVV10": {"on_each_member's_sign": {"agree": 3, "disagree": 0}, "on_each_pair's_order": {"agree": 3, "disagree": 0}, "mean_difference": -0.267, "mean_absolute_difference_as_percent_of_the_mean_size": 0.2, "mean_absolute_difference_in_changes_between_members_as_percent_of_their_mean_size": 2.6}, "LDA against r²SCAN+rVV10": {"on_each_member's_sign": {"agree": 3, "disagree": 0}, "on_each_pair's_order": {"agree": 3, "disagree": 0}, "mean_difference": 1.73, "mean_absolute_difference_as_percent_of_the_mean_size": 1.5, "mean_absolute_difference_in_changes_between_members_as_percent_of_their_mean_size": 5.3}}}]}